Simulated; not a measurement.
{"formula": "LiNiAsO4", "space_group": "Pnma", "property": "band gap", "method": {"name": "HSE06, without phonons or spin–orbit coupling", "program": "dft", "known_error": "In our tests on 44 magnetic insulators of 3d metals, HSE06 missed the measured gap, mostly an edge of absorption, by 0.7 eV on average, and was usually too wide."}, "notes": ["Excitations within a partly filled d shell can absorb light far below this gap.", "The remaining notes are on the crystal's structure and ground state.", "r²SCAN+U can choose the wrong magnetic order, or give one to a crystal that really has none."], "structure": {"cell": {"a": 10.294, "b": 5.909, "c": 4.861}, "sites": [["Li", "4a", 0, 0, 0], ["Ni", "4c", 0.2283, 0.25, 0.4926], ["As", "4c", 0.4065, 0.25, 0.9336], ["O", "4c", 0.0574, 0.25, 0.7058], ["O", "4c", 0.4043, 0.25, 0.2781], ["O", "8d", 0.1691, 0.5284, 0.273]], "relaxed_in": "r²SCAN+U (U = 2.4 eV on Ni)", "starting_structure": "a calculated one from the Materials Project"}, "values": {"band_gap_eV": 4.96, "gap_type": "direct", "valence_top_at": "Γ", "conduction_bottom_at": "Γ", "least_direct_gap_eV": 4.96, "sizes_of_the_largest_moments_within_atomic_spheres_μB": {"Ni": 1.73}}, "ground_state": {"method": "r²SCAN+U", "program": "dft", "energy_above_hull_meV_per_atom": 5, "band_gap_eV": 3.86, "magnetic_order": "antiferromagnetic"}, "run_times": {"this_property": ["HSE06 single point with band energies (28 atoms, 16 k-points, bands at 6 k-points, spin-polarised): 97 s on 16 vCPUs (AMD EPYC)."]}}